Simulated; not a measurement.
{"formula": "InPuOTe2", "space_group": "P4/nmm", "property": "relaxed structure and formation energy", "method": {"name": "r²SCAN+rVV10", "program": "dft", "known_error": "On compounds of Pa to Cm in our tests, with or without rVV10, it missed over 50 measured formation enthalpies by 0.07 to 0.08 eV per atom and 147 volumes by 2.2% on average."}, "notes": ["A learned potential took the relaxation's first steps, and DFT finished it. No distortion of lower symmetry was looked for, except any that an order of spins or orbitals brings, so the crystal may be unstable against one.", "The values with spin–orbit coupling rest on a further run, with no atom moved and the spins started along c. All the others leave it out. With Pa to Cm we haven't tested the coupling's effect on the formation energy against measurement, and it can differ much between functionals and between programs.", "The hull is built from a list of measured and predicted phases of these elements, in the same method. Most of those were relaxed by a learned potential and then loosely by DFT, which in a few left the potential's cell as it was.", "In our tests the cohesive energies of Th to Cm missed by up to 1 eV per atom.", "The density takes Pu's mass number as 244.", "The states at the Fermi level are averaged over about 0.1 eV.", "A label such as Te1 counts that element's sites, in the structure's order.", "Our list of phases has no other structure of this formula, so none was compared.", "A partly filled 5f shell has several states in r²SCAN, and a calculation can end in one that is up to 0.1 eV per atom above the lowest, with another gap and another ranking of the magnetic orders. In our tests, r²SCAN's volumes for metals with moments on plutonium ran from 6% too small to 10% too large.", "The moments on plutonium are the spins alone, without the orbital moment, which opposes the spin and is usually as large or larger. The real moments on plutonium, and their order, may be quite different, and in many such metals they vanish. With five 5f electrons plutonium's real moment is about 1 μB at most, and with six it is zero, so a larger spin here doesn't mean a larger real moment.", "Plutonium has no stable isotope, so this crystal is radioactive.", "DFT can miss strong correlation in the 5f bands of plutonium, so the real states at the Fermi level may be quite different.", "r²SCAN+rVV10 can give a metal moments that are too large, or that the real one lacks, and can choose the wrong order."], "caution": "Some of these results are doubtful; see the notes after them.", "values": {"formation_energy_eV_per_atom": -1.647, "energy_above_hull_meV_per_atom": 22, "cohesive_energy_eV_per_atom": 4.49, "band_gap_eV": 0.0, "states_at_fermi_level_per_eV_per_atom": 0.65, "unenhanced_sommerfeld_coefficient_mJ_per_K2_per_mol_of_atoms": 1.53, "density_g_per_cm3": 8.01, "volume_Å3_per_atom": 26.11, "magnetic_order": "ferromagnetic", "kind_of_order_is_decided_in_this_method": false, "net_moment_μB_per_formula_unit": 4.57, "formation_energy_with_spin_orbit_eV_per_atom": -1.647, "band_gap_with_spin_orbit_eV": 0.0, "states_at_fermi_level_with_spin_orbit_per_eV_per_atom": 0.68, "dimensions_of_bonding": 2, "is_polar": false, "nearest_neighbours_Å": {"Pu–O": 2.34, "In–Te": 2.85}, "neighbours": {"In": "5 Te (1 at 2.85 and 4 at 2.96 Å) [InTe₅ square pyramid]", "Pu": "4 O at 2.34 Å and 4 Te at 3.28 Å [PuO₄Te₄ square antiprism; 1 more Te at 4.06 Å]", "O": "4 Pu at 2.34 Å", "Te1": "1 In at 2.85 Å and 4 Pu at 3.28 Å", "Te2": "4 In at 2.96 Å"}, "shortest_distances_of_other_pairs_Å": {"Pu–Pu": 3.71}, "lowest_mixture_of_other_formulas": [{"formula": "In2Te3", "space_group": "Cc", "share_of_atoms": 0.5, "formation_energy_eV_per_atom": -0.42, "structure_is_from": "our own calculations"}, {"formula": "Pu2O2Te", "space_group": "I4/mmm", "share_of_atoms": 0.5, "formation_energy_eV_per_atom": -2.918, "structure_is_from": "the Materials Project"}], "energy_above_that_mixture_meV_per_atom": 22}, "structure": {"origin_choice": 2, "cell": {"a": 4.01, "c": 16.236}, "sites": [["In", "2c", 0.25, 0.25, 0.3516], ["Pu", "2c", 0.25, 0.25, 0.9262], ["O", "2a", 0.75, 0.25, 0], ["Te", "2c", 0.25, 0.25, 0.1759], ["Te", "2c", 0.25, 0.25, 0.5966]], "relaxed_in": "r²SCAN+rVV10", "before_relaxation": {"source": "a calculated one from the Alexandria database", "space_group": "P4/nmm", "origin_choice": 2, "cell": {"a": 4.014, "c": 16.775}, "sites": [["In", "2c", 0.25, 0.25, 0.3476], ["Pu", "2c", 0.25, 0.25, 0.9303], ["O", "2a", 0.75, 0.25, 0], ["Te", "2c", 0.25, 0.25, 0.173], ["Te", "2c", 0.25, 0.25, 0.598]]}}, "notes_on_the_results": {"notes": ["Through its 5 Te, In shares edges with 4 In, and corners with 4 In (In–Te–In 147°) and 4 Pu. Through its 4 O and 4 Te, Pu shares faces with 4 Pu, edges with 4 Pu, and corners with 4 In and 4 Pu.", "The strongest bonds, judged by their lengths, form layers, and the shortest contact between those is In–Te at 3.98 Å.", "The formation energy is relative to fcc In, distorted δ-Pu (not its usual form, antiferromagnetic in r²SCAN+rVV10, unlike the real metal), O₂ molecules and trigonal Te.", "The magnetic order is undecided, since an order that lay near or below parallel spins in rougher runs has no final run on this structure.", "A distortion to a lower symmetry shifts atoms by up to 0.02 Å, which is averaged out in the structure that is given."]}, "run_times": {"relaxation_and_ground_state": ["The learned potential PET-OMat, first guess at the structure, which DFT may not use (10 atoms): 8 s on 4 vCPUs (AMD EPYC).", "r²SCAN+rVV10 single point, 8 runs (10 atoms, spin-polarised): from 49 s (50 k-points, light settings) to 2.7 min (144 k-points, light settings) on 4 vCPUs (Intel Xeon), summing to 13 min.", "r²SCAN+rVV10 single point, 9 runs (spin-polarised): from 26 s (10 atoms, 216 k-points, light settings) to 16 min (40 atoms, 54 k-points, light settings) on 16 vCPUs, summing to 31 min.", "r²SCAN+rVV10 single point (40 atoms, 54 k-points, spin-polarised, light settings): 18 min on 32 vCPUs (Intel Xeon).", "r²SCAN+rVV10 relaxation, 11 runs (spin-polarised): from 2.1 min (10 atoms, 324 k-points, 5 steps) to 97 min (40 atoms, 40 k-points, 12 steps) on 16 vCPUs (Intel Xeon), summing to 5.3 h.", "r²SCAN+rVV10 relaxation (20 atoms, 80 k-points, spin-polarised, 10 steps): 23 min on 32 vCPUs (Intel Xeon).", "r²SCAN+rVV10 relaxation, with its SCF unconverged (20 atoms, 80 k-points, spin-polarised, 1 step): 7.4 min on 16 vCPUs (Intel Xeon).", "r²SCAN+rVV10 single point with band energies (40 atoms, 108 k-points, bands at 64 k-points, spin-polarised): 17 min on 16 vCPUs (Intel Xeon).", "r²SCAN+rVV10 single point with density of states (40 atoms, 30 k-points, 240-point k-mesh for the density of states, spin-polarised): 5.7 min on 16 vCPUs (AMD EPYC).", "r²SCAN+rVV10+SOC single point with density of states (40 atoms, 30 k-points, 240-point k-mesh for the density of states): 3.1 h on 16 vCPUs (Intel Xeon).", "Together these used 173 vCPU-hours."]}}